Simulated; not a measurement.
{"material": "amorphous Ti₆₂Bi₁₇Te₂₁ oxide", "nominal_atomic_percent": {"Bi": 5.83, "O": 65.69, "Te": 7.2, "Ti": 21.27}, "how_its_cells_were_made": "The learned potential PET-MAD-S 1.6 cooled 6 melts of about 99 atoms (starting temperature 3000 to 3300 K) at 65 to 73 K/ps, with its pressure corrected to DFT's, to 45% of their starting temperature, and then to 300 K in a few ps. VASP, in r²SCAN+rVV10 without spin, then relaxed each glass's atoms and volume at 0 K. Springs kept the hot anions from pairing. So fast a quench leaves more disorder than a real glass has, and the composition may really crystallise or unmix.", "cell": "Number 4 of 6. One cell's values scatter about the glass's.", "atoms_in_the_cell": {"Bi": 6, "O": 65, "Te": 7, "Ti": 21}, "structure": {"method": "A learned potential's quench, last relaxed in r²SCAN+rVV10 by our DFT code.", "cubic_cell_side_angstrom": 10.811, "positions_angstrom": {"Bi": [[10.05, 0.49, 6.88], [2.58, 1.11, 2.5], [2.3, 2.74, 6.82], [1.4, 6.49, 3.44], [8.16, 7.75, 9.45], [3.09, 6.13, 10.61]], "O": [[10.43, 9.63, 1.21], [6.59, 2.11, 4.61], [10.78, 5.25, 4.24], [6.24, 4.43, 2.96], [1.68, 7.98, 8.95], [1.37, 5.23, 8.1], [5.78, 6.88, 6.13], [5.06, 2.84, 7.69], [9.95, 5.95, 9.55], [10.15, 3.33, 9.06], [2.8, 1.74, 8.86], [0.5, 10.57, 9.23], [10.73, 6.86, 6.86], [4.24, 5.35, 4.2], [8.23, 9.47, 2.86], [2.24, 6.3, 5.5], [4.68, 2.31, 2.82], [6.75, 1.79, 10.03], [3.68, 7.03, 7.28], [6.18, 10.25, 4.49], [6.23, 6.69, 9.07], [3.56, 2.84, 5.05], [1.47, 8.81, 6.38], [4.14, 7.52, 1.02], [8.52, 10.27, 10.2], [9.41, 0.84, 2.77], [0.02, 8.08, 3.6], [8.61, 1.31, 8.46], [8.99, 1.84, 5.18], [1.73, 0.7, 6.26], [6.63, 6.31, 1.56], [4.83, 3.92, 9.97], [6.89, 0.85, 2.02], [0.57, 2.61, 3.42], [9.47, 9.21, 7.47], [9.37, 10.22, 4.9], [7.88, 8.24, 0.77], [6.81, 9.09, 8.38], [1.24, 6.5, 0.79], [0.23, 3.92, 0.93], [9.02, 3.52, 2.87], [7.43, 4.1, 8.57], [3.72, 5.03, 1.53], [2.7, 9.98, 10.74], [6.03, 10.13, 10.62], [3.25, 8.39, 4.4], [0.2, 3.24, 6.27], [4.37, 1.48, 0.42], [8.08, 4.05, 0.38], [9.33, 6.07, 1.72], [8.55, 4.37, 5.45], [7.15, 0.28, 6.84], [0.8, 1.19, 1.07], [4.26, 8.59, 9.39], [7.82, 6.74, 4.01], [6.12, 4.31, 5.76], [4.73, 9.29, 6.59], [3.68, 0.01, 4.47], [5.18, 0.4, 8.45], [5.91, 9.16, 1.99], [3.71, 10.09, 2.09], [8.21, 6.82, 6.82], [1.13, 10.49, 3.66], [5.35, 7.5, 3.56], [9.33, 1.74, 0.29]], "Te": [[2.29, 9.8, 8.91], [5.35, 0.21, 6.18], [5.86, 2.3, 1.27], [10.3, 4.85, 7.92], [9.51, 8.03, 6.02], [5.6, 4.6, 8.37], [7.54, 2.85, 6.12]], "Ti": [[7.17, 7.81, 2.54], [5.02, 3.46, 4.3], [7.05, 0.16, 8.87], [5.0, 5.86, 2.46], [4.43, 9.26, 0.45], [5.3, 8.0, 8.01], [7.47, 10.07, 0.95], [8.08, 0.51, 3.91], [10.42, 0.17, 0.0], [2.12, 10.04, 5.17], [8.44, 2.76, 9.73], [10.27, 9.7, 3.05], [1.77, 7.06, 7.23], [10.53, 5.57, 0.48], [4.06, 6.91, 5.3], [7.24, 5.94, 5.5], [7.96, 4.81, 1.97], [10.36, 2.49, 1.84], [4.47, 1.93, 9.29], [4.7, 9.41, 3.53], [10.26, 3.59, 4.54]]}}, "density": {"method": "The volume that VASP's r²SCAN+rVV10 gave after the learned potential's quench.", "known_error": "It was 4% from the measured density (root mean square) in 45 oxide glasses and dense films.", "g_per_cm3": 5.51}, "thermal_conductivity": {"method": "Calculated by the harmonic theory of Allen and Feldman, in r²SCAN+rVV10 without spin, by our plane-wave PAW DFT code. That relaxed the cell's atoms again at its volume, to 0.003 eV/Å, and found its force constants by perturbation theory, at 500 eV and Γ. They were interpolated to 4×4×4 wavevectors, with the long-ranged forces of the Born charges. A mode's diffusivity sums its couplings to the others by the heat flux, and we gave that sum's delta function a Gaussian's standard deviation of 1.1 meV, which is four spacings of the lower half of the modes. The modes have Bose–Einstein statistics, and the structure is frozen at every temperature. Anharmonicity, the long free paths of sound waves, any electrons' heat and a film's interfaces are left out.", "known_error": "It usually reads low, and it failed its check on films. For about 55 bulk oxide glasses at room temperature, it gave a median 0.8 of the measured value, and 0.65 to 1.1 for eight in ten. About a quarter of those were measured as diffusivities, which we multiplied by our own heat capacities. For 19 oxide and nitride films the median was 0.8 too, but that range was 0.5 to 1.6, and it predicted the changes between one laboratory's films no better than assuming none. In–Zn and In–Ga–Zn oxides read 0.45 to 0.75, and no oxide of Hf or Zr could be checked. Other temperatures are nearly unchecked, and the cold values can be much lower still, as Si₃N₄'s was at 100 K.", "at_300_k_w_per_m_k": 0.8, "along_x_y_and_z_at_300_k_w_per_m_k": [0.72, 0.834, 0.845], "by_temperature_w_per_m_k": {"100 K": 0.363, "150 K": 0.526, "200 K": 0.648, "250 K": 0.736, "300 K": 0.8, "400 K": 0.879, "500 K": 0.924, "600 K": 0.95}}, "dielectric_response": {"method": "Perturbation theory in r²SCAN+rVV10 by our DFT code, on a shifted 2×2×2 mesh, with the ions' part from the harmonic modes at Γ. One soft mode can dominate that part in a cell.", "known_error": "These weren't themselves checked against measurements. In 356 oxide cells both constants were a median 2% above those of a method in VASP, whose static constant erred by about 25% against measured oxides. That one was 1.6 to 1.8 times too high for five of nine films with much La or Zr, and only 0.4 to 0.6 of the four highest measured constants, those of Nb₂O₅, SrTa₂O₆, LaLuO₃ and a bismuth borate.", "electronic_dielectric_constant": 5.57, "static_dielectric_constant": 34.6, "mean_born_charges_e": {"Bi": 4.64, "O": -2.6, "Te": 4.7, "Ti": 5.17}}, "run_times": ["r²SCAN+rVV10 relaxation, perturbation theory with a field and Allen–Feldman sums in our DFT code (99 atoms): 658 s on 16 vCPUs (AMD EPYC)."]}